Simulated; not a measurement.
{"subject": "A step of wet etching: the Ge–Ge bond of Ge(OH)F₂–GeH₃, attacked in water by water, with 3 further water molecules", "context": "The cluster is a free molecule that stands for one site of germanium, with no lattice to hold it. The etchant is met in rinses and every aqueous bath. Clusters and etchants are crossed systematically, so this needn't be a workable etch, and one step's rate isn't a film's etch rate.", "cluster_smiles": "[OH][Ge:1]([F])([F])[GeH3:2]", "etchant_smiles": "[OH2:3]", "numbered_atoms": "1 is the centre, 2 leaves it, and 3 or an atom like it attacks. Protons on N, O, S and halogens are free to move, so the names are of the starting forms.", "total_charge": 0, "method": {"search": "A learned potential (OrbMol-v2), with a correction for the solvent that we fitted to DFT, searched at random for the complexes, intermediates and saddles, with protons passing directly or by way of the other molecules. It kept only paths on which the named etchant breaks the named bond, though a water may bind the centre too, and which leave the cluster's other bonds whole. So an attack by another of the molecules, on another bond or on a capping group may be faster. Most of that search ran on a quicker network that we taught to copy the potential, which then refined the lowest. All structures are closed shells, so no path by way of radicals, or of the solid's own electrons and holes, was searched.", "structures_and_vibrations": "B3LYP-D4 in PySCF, in a C-PCM continuum of water with SMD's radii (but at least 2 Å for metals), then converged the lowest candidates, followed each saddle downhill to both its ends by relaxations in short steps, and gave the vibrations, by differences of its forces. Its basis is def2-SVP on H to F, and def2-TZVP on heavier atoms without the main groups' f functions, with diffuse functions on N, chalcogens and halogens. Every structure, vibration and energy here is from DFT or beyond. ", "energies": "Final energies are single points by PySCF, in the def2-TZVPD basis with density fitting, in SMD's continuum of water at 25 °C, with SMD18's radii for Br and I and at least 2 Å for each metal. Elements past Kr have def2's scalar-relativistic core potentials, and there is no other relativity, no spin–orbit coupling and no counterpoise correction. The second continuum is C-PCM, with 1.2 times the van der Waals radii (1.32 Å for H, and at least 2.4 Å for metals) and no surface tensions. The values in a vacuum are on the same structures. There most ions with two or more negative charges don't bind their last electrons, which only the basis holds in. CCSD(T) is a composite estimate of its basis limit in a vacuum, with ωB97M-V's solvation energy added: Hartree–Fock in quadruple zeta, MP2's correlation extrapolated from triple and quadruple zeta (both by PySCF), and Psi4's DLPNO-CCSD(T) less its local MP2 in triple zeta, with its normal cut-offs, but for a tight one on pairs and looser ones on triples. The bases are jun-cc-pV(n+d)Z for H, B to F and Al to Cl, cc-pwCVnZ for the d block, and aug-cc-pwCVnZ less its highest diffuse shell for the heavier p block, with core potentials from Cu on. The d block's outer cores and the heavier p block's d shells are correlated, and other cores are frozen. On 14 small reactions of ours, the local approximation was 0.014 eV (0.6% of their mean size) from canonical CCSD(T) on average, and at most 0.04 eV (3%), and bound every complex a little too weakly.", "charges_and_bond_orders": "Charges, Wiberg's bond orders (both in intrinsic atomic orbitals) and frontier levels are ωB97M-V's in SMD. Atoms are numbered by their lines in that point's own structure, and angles are in degrees.", "free_energies": "A free energy adds to each method's energy the zero-point and thermal terms of a rigid rotor and harmonic oscillator, with Grimme's free-rotor entropy for soft modes, at 1 mol/L. Each state is the lowest arrangement that was found for it, with no symmetry number or entropy of conformers, so values are for one bond. Changes of conformer and of hydrogen bonds, the moves of protons away from an intermediate's centre or within the reactants' and products' complexes, and a metal's uptake of water are all taken to be fast.", "barriers_and_rates": "The barrier is the largest rise in free energy along the path, from the separate reactants, their complex, or any intermediate that is reached before that rise's top. B3LYP-D4, with estimated thermal terms, judges which minima off the path are so reached. But where such a minimum seemed deep enough to raise the barrier, and its way in lay within about 30 kJ/mol of that top, ωB97M-V at 25 °C settles it for all methods. Every method's barrier is along the path that is lowest by ωB97M-V, which needn't be its own lowest. Rates are Eyring's, with no tunnelling or recrossing. The continuum is that of pure water at 25 °C at every temperature, which is a rough stand-in for a hot or concentrated bath, and its own entropy is counted in the energy. Bringing molecules together costs a gas's entropy here, so a barrier from the separate reactants probably grows too fast with temperature, by roughly 15 kJ/mol in 100 K, and these rates give no reliable activation energy."}, "known_errors": "These calculations missed their check against measurements, in every method. On 31 measured rates of molecules in water, ωB97M-V's barriers are 13 kJ/mol (17%) off on average, which is over a hundredfold in rate. It orders 49 of 53 clearly different pairs of molecules' rates rightly, but its differences are about as far off as the measured ones are large. Against 19 etch rates of Si, Ge and their compounds, each taken as one site's barrier, it's 27 kJ/mol (30%) off, and orders only 16 of 21 clear pairs rightly, so it doesn't predict selectivities. Its 22 activation energies are 30 kJ/mol (51%) too low on average. No molecule tested an oxidation, fluoride's attack on Si, or any bond of Si or Ge but Si–O, and nothing tested HfO₂, ZrO₂, a low-k film or any III–V compound but AlN. For bonds of Ge, ωB97M-V rightly makes SiGe slower than Si in TMAH, but with a barrier 40 kJ/mol (46%) too high. That of Ge in H₂O₂ is 57 (83%) too high, which wrongly makes it slower than Si there, though it really etches far faster. In our own tests, three new searches in place of the one, with an earlier and less thorough way of following them up, moved 102 barriers by 4 kJ/mol (6%) on average, 13 of them by over 10, and by at most 26. Converging and vibrating the structures again in a triple-zeta basis on every atom moved 21 smaller cases' barriers by 1.2 kJ/mol (1.4%) on average, and by at most 4. The forces leave out the grid's response. Adding it, on a finer grid, moved 34 structures' free energies by 0.3 kJ/mol on average (0.4% of a typical barrier), and by at most 3.", "separate_reactants": {"about": "The zero of every level is the cluster alone at 1 mol/L, and the etchant together with its waters at 13.8 mol/L, which is pure water's 55.3 shared among such clusters, each in the continuum.", "cluster": {"centre": "Ge2", "centre's_charge": 1.45, "centre's_neighbours": [{"atoms": "Ge2–Ge5", "group": "GeH₃, which leaves", "length_ang": 2.448, "bond_order": 0.9, "charge": 0.33}, {"atoms": "Ge2–O1", "group": "OH", "length_ang": 1.783, "bond_order": 0.8, "charge": -0.87, "hydrogen_bonds_accepted": 0, "angle_from_the_leaving_atom": 124}, {"atoms": "Ge2–F3", "group": "F", "length_ang": 1.78, "bond_order": 0.62, "charge": -0.59, "hydrogen_bonds_accepted": 0, "angle_from_the_leaving_atom": 114}, {"atoms": "Ge2–F4", "group": "F", "length_ang": 1.786, "bond_order": 0.61, "charge": -0.59, "hydrogen_bonds_accepted": 0, "angle_from_the_leaving_atom": 114}], "highest_filled_eV": -10.758, "lowest_empty_eV": 0.664}, "etchant_with_its_waters": {"molecules": "4 H₂O", "highest_filled_eV": -11.552}}, "mechanism": "associative: the centre takes a new group, and the bond breaks afterwards", "lowest_path_found": [{"point": "the reactants' complex", "molecules": "Ge₂H₄OF₂ + 4 H₂O", "free_energy_at_25_C_kJ_per_mol": {"ωB97M-V": 22.1, "PBE0-D3(BJ)": 18.5, "r²SCAN-D4": 16.8, "LC-ωPBE-D3(BJ)": 22.5, "ωB97M-V in C-PCM": 27.2}, "energy_without_thermal_terms_by_ωB97M-V_kJ_per_mol": -32.1, "centre": "Ge2", "centre's_charge": 1.44, "centre's_neighbours": [{"atoms": "Ge2–Ge5", "group": "GeH₃, which leaves", "length_ang": 2.449, "bond_order": 0.9, "charge": 0.33}, {"atoms": "Ge2–O1", "group": "OH", "length_ang": 1.775, "bond_order": 0.81, "charge": -0.85, "hydrogen_bonds_accepted": 1, "angle_from_the_leaving_atom": 123}, {"atoms": "Ge2–F3", "group": "F", "length_ang": 1.793, "bond_order": 0.59, "charge": -0.58, "hydrogen_bonds_accepted": 1, "angle_from_the_leaving_atom": 113}, {"atoms": "Ge2–F4", "group": "F", "length_ang": 1.781, "bond_order": 0.62, "charge": -0.58, "hydrogen_bonds_accepted": 0, "angle_from_the_leaving_atom": 115}]}, {"point": "saddle 1", "what": "Between the two ends of its descents, Ge2–O8 forms and H19 moves from O8 to O9.", "unstable_mode_per_cm": "79i", "that_mode_mostly_changes": ["Ge2–O8"], "free_energy_at_25_C_kJ_per_mol": {"ωB97M-V": 51.5, "PBE0-D3(BJ)": 52.2, "r²SCAN-D4": 44.9, "LC-ωPBE-D3(BJ)": 52.7, "ωB97M-V in C-PCM": 52.7}, "energy_without_thermal_terms_by_ωB97M-V_kJ_per_mol": 0.4, "centre": "Ge2", "centre's_charge": 1.43, "centre's_neighbours": [{"atoms": "Ge2–Ge5", "group": "GeH₃, which leaves", "length_ang": 2.437, "bond_order": 0.91, "charge": 0.27}, {"atoms": "Ge2–O1", "group": "OH", "length_ang": 1.832, "bond_order": 0.71, "charge": -0.9, "hydrogen_bonds_accepted": 0, "angle_from_the_leaving_atom": 113}, {"atoms": "Ge2–F3", "group": "F", "length_ang": 1.834, "bond_order": 0.53, "charge": -0.59, "hydrogen_bonds_accepted": 1, "angle_from_the_leaving_atom": 112}, {"atoms": "Ge2–F4", "group": "F", "length_ang": 1.828, "bond_order": 0.56, "charge": -0.61, "hydrogen_bonds_accepted": 0, "angle_from_the_leaving_atom": 113}, {"atoms": "Ge2–O8", "group": "OH₂", "length_ang": 2.099, "bond_order": 0.37, "charge": -0.7, "hydrogen_bonds_accepted": 0, "angle_from_the_leaving_atom": 99}], "other_changing_bonds": [{"atoms": "O8–H19", "length_ang": 1.026, "bond_order": 0.66}, {"atoms": "O9–H19", "length_ang": 1.553, "bond_order": 0.18}]}, {"point": "intermediate 1", "what": "an adduct", "molecules": "Ge₂H₅O₂F₂⁻ + H₃O⁺ + 2 H₂O", "free_energy_at_25_C_kJ_per_mol": {"ωB97M-V": 33.1, "PBE0-D3(BJ)": 28.7, "r²SCAN-D4": 17.1, "LC-ωPBE-D3(BJ)": 31.9, "ωB97M-V in C-PCM": 28.2}, "energy_without_thermal_terms_by_ωB97M-V_kJ_per_mol": -28.2, "centre": "Ge2", "centre's_charge": 1.4, "centre's_neighbours": [{"atoms": "Ge2–Ge5", "group": "GeH₃, which leaves", "length_ang": 2.434, "bond_order": 0.91, "charge": 0.27}, {"atoms": "Ge2–O1", "group": "OH", "length_ang": 1.828, "bond_order": 0.7, "charge": -0.84, "hydrogen_bonds_accepted": 1, "angle_from_the_leaving_atom": 125}, {"atoms": "Ge2–F3", "group": "F", "length_ang": 1.904, "bond_order": 0.45, "charge": -0.67, "hydrogen_bonds_accepted": 0, "angle_from_the_leaving_atom": 96}, {"atoms": "Ge2–F4", "group": "F", "length_ang": 1.927, "bond_order": 0.41, "charge": -0.63, "hydrogen_bonds_accepted": 1, "angle_from_the_leaving_atom": 91}, {"atoms": "Ge2–O9", "group": "OH", "length_ang": 1.842, "bond_order": 0.66, "charge": -0.82, "hydrogen_bonds_accepted": 1, "angle_from_the_leaving_atom": 123}]}, {"point": "saddle 2", "what": "Between the two ends of its descents, Ge2–Ge5 breaks.", "unstable_mode_per_cm": "40i", "that_mode_mostly_changes": ["Ge2–Ge5"], "free_energy_at_25_C_kJ_per_mol": {"ωB97M-V": 179.9, "PBE0-D3(BJ)": 170.0, "r²SCAN-D4": 162.0, "LC-ωPBE-D3(BJ)": 190.2, "ωB97M-V in C-PCM": 185.5}, "energy_without_thermal_terms_by_ωB97M-V_kJ_per_mol": 132.2, "centre": "Ge2", "centre's_charge": 1.9, "centre's_neighbours": [{"atoms": "Ge2–Ge5", "group": "GeH₃, which leaves", "length_ang": 3.667, "bond_order": 0.05, "charge": -0.34}, {"atoms": "Ge2–O1", "group": "OH", "length_ang": 1.76, "bond_order": 0.8, "charge": -0.82, "hydrogen_bonds_accepted": 1, "angle_from_the_leaving_atom": 62}, {"atoms": "Ge2–F3", "group": "F", "length_ang": 1.748, "bond_order": 0.65, "charge": -0.55, "hydrogen_bonds_accepted": 0, "angle_from_the_leaving_atom": 89}, {"atoms": "Ge2–F4", "group": "F", "length_ang": 1.742, "bond_order": 0.67, "charge": -0.55, "hydrogen_bonds_accepted": 0, "angle_from_the_leaving_atom": 165}, {"atoms": "Ge2–O9", "group": "OH", "length_ang": 1.761, "bond_order": 0.8, "charge": -0.82, "hydrogen_bonds_accepted": 1, "angle_from_the_leaving_atom": 77}], "other_imaginary_modes_counted_as_real_per_cm": ["18i"]}, {"point": "intermediate 2", "what": "an intermediate with the bond broken and a new group on the centre", "molecules": "GeH₂O₂F₂ + GeH₃⁻ + H₃O⁺ + 2 H₂O", "free_energy_at_25_C_kJ_per_mol": {"ωB97M-V": 178.5, "PBE0-D3(BJ)": 164.6, "r²SCAN-D4": 154.8, "LC-ωPBE-D3(BJ)": 184.7, "ωB97M-V in C-PCM": 179.9}, "energy_without_thermal_terms_by_ωB97M-V_kJ_per_mol": 135.2, "centre": "Ge2", "centre's_charge": 1.91, "centre's_neighbours": [{"atoms": "Ge2–Ge5", "group": "GeH₃, which leaves", "length_ang": 4.191, "bond_order": 0, "charge": -0.3}, {"atoms": "Ge2–O1", "group": "OH", "length_ang": 1.74, "bond_order": 0.86, "charge": -0.87, "hydrogen_bonds_accepted": 0, "angle_from_the_leaving_atom": 80}, {"atoms": "Ge2–F3", "group": "F", "length_ang": 1.75, "bond_order": 0.65, "charge": -0.56, "hydrogen_bonds_accepted": 0, "angle_from_the_leaving_atom": 108}, {"atoms": "Ge2–F4", "group": "F", "length_ang": 1.753, "bond_order": 0.64, "charge": -0.56, "hydrogen_bonds_accepted": 0, "angle_from_the_leaving_atom": 143}, {"atoms": "Ge2–O9", "group": "OH", "length_ang": 1.752, "bond_order": 0.81, "charge": -0.83, "hydrogen_bonds_accepted": 1, "angle_from_the_leaving_atom": 44}]}, {"point": "saddle 3", "what": "Between the two ends of its descents, H14 moves from O6 to Ge5.", "unstable_mode_per_cm": "801i", "that_mode_mostly_changes": ["O6–H14", "Ge5–H14"], "free_energy_at_25_C_kJ_per_mol": {"ωB97M-V": 175.2, "PBE0-D3(BJ)": 163.5, "r²SCAN-D4": 154.1, "LC-ωPBE-D3(BJ)": 178.9, "ωB97M-V in C-PCM": 174.2}, "energy_without_thermal_terms_by_ωB97M-V_kJ_per_mol": 138.0, "note": "By ωB97M-V, with the thermal terms, it lies under a neighbouring minimum, and so is no barrier from that side.", "centre": "Ge2", "centre's_charge": 1.94, "centre's_neighbours": [{"atoms": "Ge2–Ge5", "group": "GeH₃, which leaves", "length_ang": 4.402, "bond_order": 0, "charge": -0.17}, {"atoms": "Ge2–O1", "group": "OH", "length_ang": 1.743, "bond_order": 0.83, "charge": -0.81, "hydrogen_bonds_accepted": 1, "angle_from_the_leaving_atom": 51}, {"atoms": "Ge2–F3", "group": "F", "length_ang": 1.746, "bond_order": 0.66, "charge": -0.55, "hydrogen_bonds_accepted": 0, "angle_from_the_leaving_atom": 115}, {"atoms": "Ge2–F4", "group": "F", "length_ang": 1.742, "bond_order": 0.66, "charge": -0.56, "hydrogen_bonds_accepted": 0, "angle_from_the_leaving_atom": 140}, {"atoms": "Ge2–O7", "group": "OH", "length_ang": 1.754, "bond_order": 0.81, "charge": -0.82, "hydrogen_bonds_accepted": 1, "angle_from_the_leaving_atom": 66}], "other_changing_bonds": [{"atoms": "Ge5–H14", "length_ang": 1.93, "bond_order": 0.46}, {"atoms": "O6–H14", "length_ang": 1.174, "bond_order": 0.46}]}, {"point": "the products' complex", "molecules": "GeH₄O₃F₂ + GeH₄ + 2 H₂O", "free_energy_at_25_C_kJ_per_mol": {"ωB97M-V": 24.3, "PBE0-D3(BJ)": 35.5, "r²SCAN-D4": 16.0, "LC-ωPBE-D3(BJ)": 23.7, "ωB97M-V in C-PCM": 22.1}, "energy_without_thermal_terms_by_ωB97M-V_kJ_per_mol": -22.6, "centre": "Ge2", "centre's_charge": 1.84, "centre's_neighbours": [{"atoms": "Ge2–Ge5", "group": "GeH₄, which leaves", "length_ang": 4.385, "bond_order": 0, "charge": 0.39}, {"atoms": "Ge2–O1", "group": "OH", "length_ang": 1.787, "bond_order": 0.74, "charge": -0.83, "hydrogen_bonds_accepted": 1}, {"atoms": "Ge2–F3", "group": "F", "length_ang": 1.774, "bond_order": 0.6, "charge": -0.58, "hydrogen_bonds_accepted": 0}, {"atoms": "Ge2–F4", "group": "F", "length_ang": 1.822, "bond_order": 0.54, "charge": -0.62, "hydrogen_bonds_accepted": 0}, {"atoms": "Ge2–O7", "group": "OH₂", "length_ang": 1.994, "bond_order": 0.42, "charge": -0.69, "hydrogen_bonds_accepted": 0}, {"atoms": "Ge2–O9", "group": "OH", "length_ang": 1.779, "bond_order": 0.78, "charge": -0.87, "hydrogen_bonds_accepted": 0}]}], "barrier": {"at_25_C_kJ_per_mol": {"ωB97M-V": 179.9, "PBE0-D3(BJ)": 170.0, "r²SCAN-D4": 162.0, "LC-ωPBE-D3(BJ)": 190.2, "ωB97M-V in C-PCM": 185.5}, "range_over_the_methods_kJ_per_mol": 28.2, "that_range_as_percent_of_ωB97M-V's_barrier": 16, "by_ωB97M-V_it_runs": "from the separate reactants to saddle 2", "its_parts_by_ωB97M-V_kJ_per_mol": {"energy_in_a_vacuum": 129.9, "the_continuum": 2.3, "zero_point_energy": 1.1, "thermal_enthalpy": -3.3, "minus_T_times_entropy": 50.0}, "the_same_rise_by_the_structures'_B3LYP-D4_kJ_per_mol": 198.1}, "rates": [{"celsius": 25, "barrier_by_ωB97M-V_kJ_per_mol": 179.9, "log10_of_the_rate_per_second_in_pure_water": {"ωB97M-V": -18.7, "PBE0-D3(BJ)": -17.0, "r²SCAN-D4": -15.6, "LC-ωPBE-D3(BJ)": -20.5, "ωB97M-V in C-PCM": -19.7}}, {"celsius": 80, "barrier_by_ωB97M-V_kJ_per_mol": 189.6, "log10_of_the_rate_per_second_in_pure_water": {"ωB97M-V": -15.2, "PBE0-D3(BJ)": -13.7, "r²SCAN-D4": -12.5, "LC-ωPBE-D3(BJ)": -16.7, "ωB97M-V in C-PCM": -16.0}}, {"celsius": 160, "barrier_by_ωB97M-V_kJ_per_mol": 203.8, "log10_of_the_rate_per_second_in_pure_water": {"ωB97M-V": -11.6, "PBE0-D3(BJ)": -10.4, "r²SCAN-D4": -9.4, "LC-ωPBE-D3(BJ)": -12.9, "ωB97M-V in C-PCM": -12.3}}], "another_path": {"mechanism": "direct: no adduct of the new group was found to lie on the path", "points": ["the reactants' complex", {"point": "saddle 4", "what": "Between the two ends of its descents, Ge2–O9 forms, Ge2–Ge5 breaks and H19 moves from O9 to O8.", "unstable_mode_per_cm": "95i", "that_mode_mostly_changes": ["Ge2–Ge5"], "free_energy_at_25_C_kJ_per_mol": {"ωB97M-V": 181.3, "PBE0-D3(BJ)": 170.1, "r²SCAN-D4": 161.1, "LC-ωPBE-D3(BJ)": 190.5, "ωB97M-V in C-PCM": 180.2}, "energy_without_thermal_terms_by_ωB97M-V_kJ_per_mol": 137.4, "centre": "Ge2", "centre's_charge": 1.87, "centre's_neighbours": [{"atoms": "Ge2–Ge5", "group": "GeH₃, which leaves", "length_ang": 3.521, "bond_order": 0.1, "charge": -0.34}, {"atoms": "Ge2–O1", "group": "OH", "length_ang": 1.742, "bond_order": 0.86, "charge": -0.86, "hydrogen_bonds_accepted": 0, "angle_from_the_leaving_atom": 86}, {"atoms": "Ge2–F3", "group": "F", "length_ang": 1.754, "bond_order": 0.64, "charge": -0.56, "hydrogen_bonds_accepted": 0, "angle_from_the_leaving_atom": 81}, {"atoms": "Ge2–F4", "group": "F", "length_ang": 1.757, "bond_order": 0.63, "charge": -0.57, "hydrogen_bonds_accepted": 0, "angle_from_the_leaving_atom": 168}, {"atoms": "Ge2–O9", "group": "OH", "length_ang": 1.773, "bond_order": 0.77, "charge": -0.81, "hydrogen_bonds_accepted": 1, "angle_from_the_leaving_atom": 67}]}, "intermediate 2", "saddle 3", "the products' complex"], "barrier_at_25_C_kJ_per_mol": {"ωB97M-V": 181.3, "PBE0-D3(BJ)": 170.1, "r²SCAN-D4": 161.1, "LC-ωPBE-D3(BJ)": 190.5, "ωB97M-V in C-PCM": 180.2}}, "other_minima": [{"point": "intermediate 3", "what": "an adduct", "molecules": "Ge₂H₆O₂F₂ + 3 H₂O", "free_energy_at_25_C_kJ_per_mol": {"ωB97M-V": 21.3, "PBE0-D3(BJ)": 23.4, "r²SCAN-D4": 15.3, "LC-ωPBE-D3(BJ)": 24.3, "ωB97M-V in C-PCM": 13.4}, "energy_without_thermal_terms_by_ωB97M-V_kJ_per_mol": -34.5, "centre": "Ge2", "centre's_charge": 1.42, "centre's_neighbours": [{"atoms": "Ge2–Ge5", "group": "GeH₃, which leaves", "length_ang": 2.44, "bond_order": 0.91, "charge": 0.29}, {"atoms": "Ge2–O1", "group": "OH", "length_ang": 1.811, "bond_order": 0.73, "charge": -0.84, "hydrogen_bonds_accepted": 1, "angle_from_the_leaving_atom": 128}, {"atoms": "Ge2–F3", "group": "F", "length_ang": 1.861, "bond_order": 0.5, "charge": -0.65, "hydrogen_bonds_accepted": 0, "angle_from_the_leaving_atom": 99}, {"atoms": "Ge2–F4", "group": "F", "length_ang": 1.794, "bond_order": 0.59, "charge": -0.6, "hydrogen_bonds_accepted": 0, "angle_from_the_leaving_atom": 122}, {"atoms": "Ge2–O9", "group": "OH₂", "length_ang": 2.126, "bond_order": 0.34, "charge": -0.72, "hydrogen_bonds_accepted": 0, "angle_from_the_leaving_atom": 89}]}], "net_reaction": {"about": "That bond's reaction with the neutral reagent, between separate molecules in the continuum with no explicit water, each at 1 mol/L but for water, which is pure. Against eight measured equilibria, ωB97M-V's net reactions are 28 kJ/mol (109%) too favourable for the four in which HF replaces a borate's OH, and 6 (47%) off on average for the rest.", "smiles": "O + [OH][Ge]([F])([F])[GeH3] >> [GeH4] + [OH][Ge]([OH])([F])[F]", "free_energy_at_25_C_kJ_per_mol": {"ωB97M-V": 14.6, "PBE0-D3(BJ)": 22.1, "r²SCAN-D4": 10.8, "LC-ωPBE-D3(BJ)": 13.5, "CCSD(T)": 15.1, "ωB97M-V in C-PCM": 3.1}, "energy_without_thermal_terms_by_ωB97M-V_kJ_per_mol": 30.4}, "other_saddles_or_held_points": {"about": "These are the structures' own B3LYP-D4 energies, with no thermal terms, above the reactants' complex. None is on the paths above.", "list": [{"between": ["the reactants' complex", "intermediate 3"], "is_a_saddle": true, "energy_kJ_per_mol": 11.7, "changing_bonds_ang": ["Ge–O 2.90"]}, {"between": ["the products' complex", "an intermediate with the bond broken and a new group on the centre"], "is_a_saddle": true, "energy_kJ_per_mol": 189.7, "changing_bonds_ang": ["Ge–H 2.06", "O–H 1.21", "O–H 1.21", "O–H 1.09"]}, {"between": ["the reactants' complex", "an intermediate with the bond broken and a new group on the centre"], "is_a_saddle": true, "energy_kJ_per_mol": 197.8, "changing_bonds_ang": ["Ge–Ge 3.53", "Ge–O 2.07", "O–H 1.47", "O–H 1.05"]}, {"between": ["intermediate 3", "an intermediate with the bond broken and a new group on the centre"], "is_a_saddle": true, "energy_kJ_per_mol": 198.9, "changing_bonds_ang": ["Ge–Ge 3.53", "O–H 1.46", "O–H 1.05"]}, {"between": ["the products' complex", "intermediate 1"], "is_a_saddle": true, "energy_kJ_per_mol": 207.4, "changing_bonds_ang": ["Ge–Ge 2.72", "Ge–H 1.83", "O–H 1.47"]}, {"between": ["the products' complex", "intermediate 3"], "is_a_saddle": true, "energy_kJ_per_mol": 212.2, "changing_bonds_ang": ["Ge–Ge 3.36", "Ge–H 2.23", "O–H 1.55", "O–H 1.02", "O–H 1.03"]}]}, "starts_in_the_search": 8107, "series": ["Ge–GeH₃, with OH or F on the centre, in which what changes is the number of F groups on the centre", "Ge(OH)F₂–GeH₃ with each etchant"], "structures_ang": {"the separate cluster": ["O 1.326 1.806 -0.366", "Ge -0.164 0.902 0.010", "F -1.287 1.692 -1.122", "F -0.738 1.671 1.516", "Ge -0.301 -1.542 0.032", "H 2.131 1.296 -0.172", "H 0.726 -1.995 1.072", "H -1.746 -1.860 0.423", "H 0.052 -1.972 -1.394"], "the reactants' complex": ["O -1.705 -0.397 -0.066", "Ge -0.922 -0.376 1.527", "F -0.628 1.366 1.830", "F -2.323 -0.560 2.611", "Ge 1.004 -1.784 2.079", "O -0.095 -1.646 -1.774", "O 2.010 -0.007 -1.253", "O 0.804 2.342 -0.503", "O -1.701 1.919 -1.596", "H -1.154 -0.903 -0.737", "H 2.233 -0.927 1.766", "H 0.863 -2.107 3.568", "H 0.881 -3.013 1.177", "H 0.706 -1.072 -1.641", "H -0.343 -1.528 -2.703", "H 1.604 0.849 -0.962", "H 2.465 -0.345 -0.467", "H -0.069 2.291 -0.962", "H 0.567 2.205 0.430", "H -2.368 2.560 -1.305", "H -1.829 1.133 -1.016"], "saddle 1": ["O -2.224 2.367 1.681", "Ge -0.801 1.652 0.776", "F -2.018 1.055 -0.459", "F 0.120 3.222 0.936", "Ge 0.258 -0.193 1.966", "O 2.636 -2.030 -0.602", "O -1.893 -1.553 -1.347", "O 0.371 1.617 -0.965", "O 0.656 -0.721 -2.013", "H -1.915 3.001 2.347", "H -0.103 -0.061 3.452", "H -0.284 -1.499 1.372", "H 1.774 -0.073 1.749", "H 2.574 -1.758 0.328", "H 2.543 -2.996 -0.580", "H -2.484 -1.679 -2.105", "H -2.086 -0.651 -1.021", "H 1.253 1.993 -0.808", "H 0.508 0.689 -1.379", "H 1.329 -1.234 -1.505", "H -0.213 -1.148 -1.823"], "intermediate 1": ["O -0.238 -1.128 -1.500", "Ge 0.848 -0.951 -0.041", "F 2.369 -1.077 -1.181", "F -0.754 -0.631 0.980", "Ge 1.482 -2.769 1.448", "O -2.120 1.554 1.563", "O -1.554 1.133 -2.223", "O -0.583 2.468 -0.281", "O 1.281 0.811 0.276", "H 0.309 -1.378 -2.263", "H 2.854 -3.333 1.048", "H 0.403 -3.860 1.342", "H 1.525 -2.218 2.883", "H -1.663 0.681 1.474", "H -1.935 1.859 2.465", "H -1.249 1.396 -3.105", "H -1.093 0.274 -2.023", "H -1.239 2.262 0.477", "H 0.227 1.868 -0.062", "H -0.995 2.024 -1.118", "H 2.125 1.016 -0.160"], "saddle 2": ["O -1.740 -0.336 -0.844", "Ge -0.665 -1.199 -1.938", "F -1.188 -2.851 -2.162", "F -0.870 -0.476 -3.509", "Ge -0.344 -1.841 1.658", "O -0.318 1.773 2.371", "O 1.681 1.615 -1.218", "O -0.596 2.026 -0.151", "O 1.075 -1.136 -1.670", "H -1.573 -0.776 0.063", "H -0.509 -3.147 2.544", "H 0.078 -0.875 2.863", "H 1.160 -2.134 1.194", "H 0.476 2.216 2.712", "H -0.183 0.820 2.561", "H 1.820 2.094 -2.050", "H 1.638 0.666 -1.465", "H -0.465 1.942 0.873", "H -1.129 1.229 -0.432", "H 0.333 1.908 -0.597", "H 1.318 -1.518 -0.801"], "intermediate 2": ["O -1.415 -1.066 -1.810", "Ge 0.303 -1.090 -2.087", "F 0.642 -2.596 -2.910", "F 0.747 0.098 -3.298", "Ge 0.227 -1.827 2.038", "O -1.947 0.474 0.322", "O 1.981 1.604 -0.169", "O -0.265 2.574 0.072", "O 1.413 -0.858 -0.751", "H -1.662 -0.489 -1.032", "H -0.322 -3.276 2.389", "H -1.137 -1.061 2.394", "H 0.924 -1.546 3.438", "H -1.675 -0.067 1.096", "H -2.879 0.701 0.475", "H 2.440 2.030 -0.915", "H 1.825 0.630 -0.420", "H -0.913 1.828 0.191", "H -0.332 3.118 0.874", "H 0.994 2.061 -0.058", "H 1.050 -1.242 0.162"], "saddle 3": ["O 0.662 0.530 1.763", "Ge 2.025 -0.327 1.095", "F 3.543 0.406 1.547", "F 2.054 -1.859 1.923", "Ge -0.845 2.346 -0.904", "O -2.102 -0.484 -0.714", "O 1.967 -0.539 -0.645", "O -0.190 -1.949 -1.775", "O -1.781 -0.888 1.879", "H 0.401 1.315 1.221", "H -1.657 3.699 -0.890", "H 0.212 2.695 -2.023", "H 0.084 2.667 0.354", "H -1.675 0.605 -0.822", "H -2.036 -0.689 0.272", "H 2.818 -0.822 -1.027", "H -1.410 -1.071 -1.161", "H 0.609 -1.488 -1.438", "H -0.139 -1.873 -2.741", "H -0.904 -0.458 1.971", "H -1.634 -1.817 2.118"], "the products' complex": ["O 0.310 -1.085 -0.761", "Ge 0.319 -1.279 1.015", "F -0.039 0.182 1.954", "F -1.419 -1.816 1.104", "Ge -3.161 0.592 -0.885", "O 0.594 1.545 -1.658", "O 2.219 -0.682 0.927", "O 2.579 1.727 0.159", "O 0.950 -2.692 1.892", "H -0.561 -1.336 -1.116", "H -2.542 -0.506 -1.768", "H -4.114 -0.048 0.139", "H -3.950 1.571 -1.775", "H 0.439 0.610 -1.391", "H 1.884 1.802 -0.549", "H 2.395 0.291 0.627", "H 2.709 -0.820 1.756", "H 3.429 1.855 -0.290", "H -2.048 1.355 -0.149", "H -0.214 2.010 -1.388", "H 0.221 -3.277 2.158"], "saddle 4": ["O -0.276 -1.405 -1.789", "Ge 1.283 -0.630 -1.747", "F 2.558 -1.833 -1.804", "F 1.471 0.083 -3.342", "Ge 1.361 -1.551 1.651", "O -1.838 -0.870 0.334", "O -2.164 1.781 0.048", "O 0.006 2.734 -0.569", "O 1.675 0.725 -0.673", "H -0.845 -1.220 -0.989", "H 1.581 -3.116 1.498", "H -0.113 -1.660 2.274", "H 2.106 -1.394 3.046", "H -1.291 -1.127 1.107", "H -2.647 -1.405 0.392", "H -2.073 0.800 0.205", "H -2.499 2.157 0.878", "H 0.310 3.358 0.115", "H 0.679 1.976 -0.609", "H -0.969 2.315 -0.261", "H 1.686 0.283 0.234"], "intermediate 3": ["O -0.945 -0.725 -1.081", "Ge 0.681 -1.413 -0.673", "F 0.325 -2.975 -1.619", "F 1.857 -0.913 -1.933", "Ge 1.400 -2.413 1.433", "O -0.604 1.279 2.023", "O -1.972 1.668 -0.340", "O 0.406 2.618 -1.387", "O 1.133 0.508 0.119", "H -1.474 -1.381 -1.564", "H 0.698 -1.647 2.561", "H 2.923 -2.239 1.510", "H 1.002 -3.894 1.419", "H -0.974 0.541 2.532", "H -1.274 1.476 1.329", "H -2.906 1.791 -0.566", "H -1.724 0.761 -0.650", "H -0.537 2.463 -1.149", "H 0.976 1.259 -0.520", "H 0.447 2.503 -2.349", "H 0.559 0.733 0.905"]}, "run_times": ["search by a learned potential (OrbMol-v2) plus a model of solvation, 2 runs (12 to 21 atoms): 287 to 1,183 s each on 16 vCPUs (AMD EPYC).", "convergence of saddles, with the descents to their ends, by B3LYP-D4 in C-PCM water, in PySCF, 9 runs (21 atoms): 603 to 2,125 s each on 8 vCPUs (AMD EPYC, Intel Xeon).", "relaxation of the lowest candidates by B3LYP-D4 in C-PCM water, in PySCF, 7 runs (21 atoms): 125 to 442 s each on 8 vCPUs (AMD EPYC, Intel Xeon).", "vibrations by B3LYP-D4 in C-PCM water, in PySCF, 10 runs (21 atoms): 376 to 721 s each on 16 vCPUs (AMD EPYC, Intel Xeon).", "def2-TZVPD single points in PySCF, in four functionals in SMD water, and in ωB97M-V also in C-PCM and a vacuum, 18 runs (3 to 21 atoms): 18 to 1,033 s each on 4 vCPUs (AMD EPYC, Intel Xeon).", "search by a learned potential (OrbMol-v2) plus a model of solvation, 4 runs (3 to 9 atoms): 10 to 168 s each on 4 vCPUs (AMD EPYC).", "relaxation of the lowest candidates by B3LYP-D4 in C-PCM water, in PySCF, 5 runs (3 to 12 atoms): 17 to 259 s each on 4 vCPUs (AMD EPYC).", "vibrations by B3LYP-D4 in C-PCM water, in PySCF, 5 runs (3 to 12 atoms): 7 to 235 s each on 4 vCPUs (AMD EPYC, Intel Xeon)."]}